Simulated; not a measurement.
{"conductor": "Ir (fcc)", "boundary": "Σ39 (111) twist boundary", "disorientation_deg": 32.2, "series": ["The resistance of grain boundaries in Ir (fcc): twist on (111)", "The resistance of the Σ39 (111) twist boundary in cubic conductors"], "method": "Landauer transmission at zero bias between two semi-infinite perfect crystals, from plane-wave PAW DFT in our DFT code, in r²SCAN, PBEsol, LAK (the meta-GGA of Lebeda, Aschebrock and Kümmel) and PBEsol+SOC (with spin–orbit coupling), all on one structure. The junction's potential comes from a slab of 299 atoms, with about 15 Å or more of each crystal, k-points that span 38 Å or more, a Gaussian smearing of 0.1 eV and no search for lower electronic states. Each crystal's potential comes from a bulk run of its own. The plane waves fade out smoothly around 570 eV in r²SCAN, 330 eV in PBEsol, 570 eV in LAK and 330 eV in PBEsol+SOC. The conductance per area, G, is averaged over the electrons' energies at 300 K, with the atoms at rest, and is summed over 287 inequivalent k-points in r²SCAN, which the program refined. With G₁ and G₂ the perfect crystals' ballistic conductances, the specific resistance is 1/G − (1/G₁ + 1/G₂)/2, a formula that takes the arriving electrons' directions to be randomised. 1 fΩ m² is 10⁻¹⁵ Ω m². In r²SCAN, PBEsol, LAK and PBEsol+SOC we left out the program's second self-consistent run, at 300 K and on refined k-points.", "structure_found_by": "The clean boundary is flat, ordered and at 0 K. 1,487 trials on interatomic potentials, ranked by the learned potential PET-MAD, proposed its forms. r²SCAN relaxed the best in a periodic bicrystal, whose boundaries are about 15 Å apart, and this is the lowest that ended soundly, or the simplest that ties with it. It was then set between two perfect crystals at r²SCAN's lattice, which were held at the offset of that bicrystal's grains, and r²SCAN relaxed the 20 Å between them again, in a slab with about 7 Å or more of each.", "tests": "On 15 ordered grain boundaries in 11 conductors, 25 Å of each crystal in the slab changed the resistance by at most 0.5%. Relaxing a region about 10 Å thicker around each of those boundaries changed its resistance by at most 2%. As a second code, SIESTA with TBtrans repeated 200 of our smaller ordered boundaries in PBEsol, on the same structures and by the same formula. Of those, 95 had a guest, and 183 were drawn at random. It gave no result on 2 more. Our DFT code's whole resistance differed from SIESTA's by a median 1.3%, and by at most 20%.", "lab_check": "This method missed its lab check. As a share of what measured polycrystals show for each boundary crossed, which is itself uncertain by up to twofold, the median resistance of clean coincidence boundaries was about 90% in Al, 20% in Cu and 20% in Ni. Against less certain measurements it was about 50% in Au and 80% in Mo. Aluminium's coherent twin resisted 9 times as much as in its one measurement, in each of two programs. Earlier studies by this method missed too, as real boundaries in bulk metals resisted more than the calculated ones.", "results": {"r²SCAN": {"specific_resistance_fOhm_m2": 0.422, "conductance_per_fOhm_m2": 1.053, "perfect_crystal's_ballistic_conductance_per_fOhm_m2": 1.89, "percent_of_channels_reflected": 44.4, "percent_that_must_reflect_for_want_of_a_channel_at_the_same_wavevector_of_this_cell": 2.0, "program's_estimate_of_the_k_sum's_error_in_the_conductance_percent": 0.9}, "PBEsol": {"specific_resistance_fOhm_m2": 0.412, "conductance_per_fOhm_m2": 1.07, "perfect_crystal's_ballistic_conductance_per_fOhm_m2": 1.92, "percent_of_channels_reflected": 44.1, "percent_that_must_reflect_for_want_of_a_channel_at_the_same_wavevector_of_this_cell": 3.0, "program's_estimate_of_the_k_sum's_error_in_the_conductance_percent": 1.0}, "LAK": {"specific_resistance_fOhm_m2": 0.443, "conductance_per_fOhm_m2": 1.019, "perfect_crystal's_ballistic_conductance_per_fOhm_m2": 1.86, "percent_of_channels_reflected": 45.2, "percent_that_must_reflect_for_want_of_a_channel_at_the_same_wavevector_of_this_cell": 2.0, "program's_estimate_of_the_k_sum's_error_in_the_conductance_percent": 0.9}, "PBEsol+SOC": {"specific_resistance_fOhm_m2": 0.46, "conductance_per_fOhm_m2": 0.9888, "perfect_crystal's_ballistic_conductance_per_fOhm_m2": 1.82, "percent_of_channels_reflected": 45.5, "percent_that_must_reflect_for_want_of_a_channel_at_the_same_wavevector_of_this_cell": 3.0, "program's_estimate_of_the_k_sum's_error_in_the_conductance_percent": 0.5}}, "range_across_methods_as_percent_of_their_mean": 11.1, "resistivity_that_one_such_boundary_across_a_line_every_10_nm_would_add_uOhm_cm": {"r²SCAN": 4.22, "PBEsol": 4.12, "LAK": 4.43, "PBEsol+SOC": 4.6}, "copper_calculated_likewise": {"boundary": "Σ39 (111) twist boundary", "specific_resistance_fOhm_m2": {"r²SCAN": 0.115, "PBEsol": 0.117, "LAK": 0.116}, "this_boundary's_over_that": {"r²SCAN": 3.7, "PBEsol": 3.5, "LAK": 3.8}}, "the_boundary": {"about": "In r²SCAN, for the clean boundary in the periodic bicrystal. A bond joins atoms within 3.28 Å. An atom is disturbed if its neighbours lie, as a root mean square, over a tenth of the shortest bond from their places in either grain.", "lattice_constants_A": [3.845, 3.845, 3.845], "energy_J_m2": 0.922, "excess_volume_A3_per_A2": 0.13, "repeat's_area_A2": 83.2, "the_boundary's_plane_is": "no mirror or glide plane", "disturbed_atoms_per_nm2": 31.2, "net_bonds_missing_per_nm2": 10.8, "shortest_distances_A": {"bicrystal": {"Ir–Ir": 2.54}, "bulk": {"Ir–Ir": 2.72}}}, "its_electrons": {"method": "r²SCAN", "percent_reflected_at_0.15_eV_below_the_Fermi_level_at_it_and_0.15_eV_above": [45, 44, 45], "least_and_most_Bader_charge_e": {"between_the_crystals": {"Ir": [-0.05, 0.04]}, "in_the_lower_crystal": {"Ir": 0.0}}}, "structure": {"repeat_in_the_plane_A": [[8.4895, 4.9014, 0.0], [-8.4895, 4.9014, 0.0]], "lower_crystal": {"fills_the_heights_below_A": 3.422, "vectors_A": [[0.653, -2.6392, 0.0], [2.6122, -0.7541, 0.0], [1.0884, -1.1311, 2.2199]], "atoms_A": [["Ir", -5.877, 4.147, 6.751]]}, "atoms_between_A": [["Ir", -6.965, 5.28, 4.536], ["Ir", -4.354, 4.525, 4.531], ["Ir", -1.74, 3.77, 4.535], ["Ir", 0.87, 3.017, 4.534], ["Ir", 3.483, 2.264, 4.535], ["Ir", -2.394, 6.409, 4.536], ["Ir", 0.219, 5.657, 4.534], ["Ir", 2.83, 4.901, 4.534], ["Ir", 5.443, 4.148, 4.537], ["Ir", -0.436, 8.296, 4.537], ["Ir", 2.176, 7.541, 4.535], ["Ir", 4.788, 6.787, 4.536], ["Ir", -1.089, 1.131, 4.537], ["Ir", -5.876, 4.148, 6.75], ["Ir", -3.265, 3.395, 6.75], ["Ir", -3.919, 6.032, 6.75], ["Ir", 1.306, 4.525, 6.752], ["Ir", 1.96, 1.89, 6.756], ["Ir", -0.654, 2.64, 6.754], ["Ir", 0.003, 0.004, 6.757], ["Ir", 0.654, 7.165, 6.755], ["Ir", -1.958, 7.914, 6.758], ["Ir", -1.302, 5.276, 6.756], ["Ir", 3.261, 6.409, 6.756], ["Ir", 3.919, 3.77, 6.755], ["Ir", 5.873, 5.657, 6.758], ["Ir", -5.438, 5.655, 8.97], ["Ir", -4.789, 3.021, 8.969], ["Ir", 0.436, 1.515, 8.97], ["Ir", -2.833, 4.901, 8.97], ["Ir", 6.966, 4.525, 8.973], ["Ir", -0.866, 6.784, 8.97], ["Ir", 1.089, 8.67, 8.976], ["Ir", 4.349, 5.277, 8.97], ["Ir", -2.173, 2.266, 8.976], ["Ir", -3.486, 7.543, 8.976], ["Ir", 1.737, 6.033, 8.986], ["Ir", 2.396, 3.398, 8.987], ["Ir", -0.215, 4.145, 8.987], ["Ir", -6.972, 5.288, 11.177], ["Ir", 4.786, 6.779, 11.176], ["Ir", -1.083, 1.139, 11.18], ["Ir", -0.431, 8.288, 11.181], ["Ir", -2.385, 6.413, 11.179], ["Ir", 5.433, 4.15, 11.18], ["Ir", -4.353, 4.526, 11.197], ["Ir", 2.188, 7.543, 11.203], ["Ir", 3.478, 2.253, 11.203], ["Ir", -1.748, 3.781, 11.204], ["Ir", 2.819, 4.913, 11.216], ["Ir", 0.886, 3.022, 11.217], ["Ir", 0.213, 5.642, 11.216], ["Ir", 3.929, 3.767, 13.336], ["Ir", -0.663, 2.635, 13.336], ["Ir", 0.653, 7.178, 13.336], ["Ir", 5.892, 5.636, 13.372], ["Ir", -5.9, 4.167, 13.371], ["Ir", 8.464, 4.902, 13.374], ["Ir", -1.947, 7.946, 13.374], ["Ir", -3.89, 6.044, 13.374], ["Ir", -3.27, 3.364, 13.376], ["Ir", 3.28, 6.44, 13.449], ["Ir", -1.34, 5.278, 13.456], ["Ir", 1.979, 1.861, 13.458], ["Ir", 1.306, 4.528, 13.522], ["Ir", 6.966, 4.541, 15.641], ["Ir", 4.991, 6.45, 15.713], ["Ir", -7.375, 5.301, 15.719], ["Ir", -2.185, 6.779, 15.721], ["Ir", -2.802, 4.191, 15.794], ["Ir", -4.822, 6.063, 15.797], ["Ir", 2.372, 5.661, 15.802], ["Ir", -5.434, 3.379, 15.799], ["Ir", 1.743, 3.059, 15.803], ["Ir", -0.193, 4.906, 15.804], ["Ir", 4.344, 3.784, 15.838], ["Ir", 0.446, 7.552, 15.838], ["Ir", -0.868, 2.292, 15.839], ["Ir", 5.894, 3.412, 17.958], ["Ir", -1.967, 1.136, 17.957], ["Ir", -0.007, 9.081, 17.958], ["Ir", -3.903, 3.041, 17.971], ["Ir", -5.878, 4.905, 17.972], ["Ir", -3.277, 5.683, 17.972], ["Ir", 3.925, 5.303, 17.976], ["Ir", 0.655, 1.896, 17.978], ["Ir", -0.659, 6.431, 17.978], ["Ir", 3.262, 2.662, 17.985], ["Ir", 1.959, 7.177, 17.984], ["Ir", -1.301, 3.791, 17.984], ["Ir", 1.307, 4.543, 18.023], ["Ir", -3.698, 7.186, 20.192], ["Ir", 1.521, 8.691, 20.192], ["Ir", -2.392, 2.655, 20.192], ["Ir", -0.436, 0.772, 20.195], ["Ir", 5.444, 4.92, 20.194], ["Ir", -1.088, 7.938, 20.195], ["Ir", 3.49, 6.809, 20.198], ["Ir", 2.177, 1.52, 20.198], ["Ir", -4.353, 4.543, 20.201], ["Ir", 2.841, 4.167, 20.205], ["Ir", -1.746, 5.301, 20.198], ["Ir", 0.866, 6.059, 20.205], ["Ir", 0.214, 3.403, 20.205], ["Ir", 2.394, 5.677, 22.419], ["Ir", 5.009, 6.426, 22.42], ["Ir", -0.869, 2.282, 22.421], ["Ir", 1.745, 3.036, 22.419], ["Ir", 4.354, 3.79, 22.421], ["Ir", 6.967, 4.544, 22.42], ["Ir", -7.404, 5.298, 22.42], ["Ir", -4.783, 6.053, 22.413], ["Ir", -2.174, 6.809, 22.42], ["Ir", 0.436, 7.559, 22.421], ["Ir", -5.444, 3.416, 22.414], ["Ir", -2.83, 4.162, 22.414], ["Ir", -0.218, 4.919, 22.419]], "upper_crystal": {"fills_the_heights_above_A": 23.532, "vectors_A": [[1.9591, -1.8852, 0.0], [2.6122, 0.7541, 0.0], [1.5238, -0.377, 2.2199]], "atoms_A": [["Ir", 0.872, 6.052, 20.202]]}}, "run_times": ["r²SCAN relaxation between two leads, in our DFT code (195 atoms): 32 s on one H100.", "r²SCAN transmission in our DFT code (299 atoms): 516 s on one H100.", "PBEsol transmission in our DFT code (299 atoms): 463 s on one H100.", "LAK transmission in our DFT code (299 atoms): 570 s on one H100.", "PBEsol+SOC transmission in our DFT code (299 atoms): 4,486 s on one H100."]}